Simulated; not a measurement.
{"formula": "Cs5USe5", "space_group": "C2/m", "property": "electric field gradients and quadrupole couplings", "method": {"name": "r²SCAN+rVV10", "program": "dft", "known_error": "In our tests on 74 crystals, none a known magnet or with a U, 83 quadrupole couplings lay typically 10% from the measured ones, but small ones can be far off, and in four salts with nearly degenerate d orbitals Fe's Mössbauer splittings were mostly 1.6 to 3 times too large."}, "notes": ["The gradients are for atoms at rest. Vzz is the tensor's principal value of largest size. A coupling is the size of eQVzz/h, for the isotope's tabulated quadrupole moment Q (Stone, IAEA, INDC(NDS)-0833, 2021). A site's number counts its element's sites in the structure's order.", "Spin–orbit coupling is left out, which can move the gradients at and beside U. In our tests it moved some heavy elements' by next to nothing, and Bi's in Bi₂Se₃ by over half.", "The gradients are those of the magnetic state, whose order, uneven filling of the orbitals or slight distortion can give a site a gradient or an asymmetry that the structure's symmetry forbids. Where it makes a site's atoms differ, the largest is given. An NQR line leaves out the hyperfine field of that order, which would split it.", "The remaining notes are on the crystal's structure and ground state.", "A partly filled 5f shell has several states in r²SCAN, and a calculation can end in one that is up to 0.1 eV per atom above the lowest, with another gap and another ranking of the magnetic orders.", "The ground state's moments on uranium are the spins alone, without the orbital moments that spin–orbit coupling brings. The real moments on uranium, and their order, may be quite different, or they may vanish.", "r²SCAN puts the filled 5f levels of uranium too high and the empty ones too low, so the real gap may be much wider than r²SCAN's.", "With spin–orbit coupling a gap in r²SCAN+rVV10 is usually too narrow, so it needn't be nearer the real one than the gap without.", "r²SCAN+rVV10 can choose the wrong magnetic order, or give one to a crystal that really has none."], "caution": "Some of these results are doubtful; see the notes after them.", "values": {"sites": {"Cs1": {"Vzz_1e21_V_per_m2": 25.0, "asymmetry": 0.94, "Vzz_axis": "along b", "isotope": "133Cs", "quadrupole_coupling_size_MHz": 2.08, "highest_NQR_line_MHz": 0.403}, "Cs2": {"Vzz_1e21_V_per_m2": 4.57, "asymmetry": 0.73, "Vzz_axis": "at 79° to its shortest bond (to Se)", "isotope": "133Cs", "quadrupole_coupling_size_MHz": 0.379, "highest_NQR_line_MHz": 0.077}, "Cs3": {"Vzz_1e21_V_per_m2": 5.88, "asymmetry": 0.65, "Vzz_axis": "at 77° to its shortest bond (to Se)", "isotope": "133Cs", "quadrupole_coupling_size_MHz": 0.488, "highest_NQR_line_MHz": 0.1}, "U": {"Vzz_1e21_V_per_m2": null}, "Se1": {"Vzz_1e21_V_per_m2": -7.85, "asymmetry": 0.91}, "Se2": {"Vzz_1e21_V_per_m2": 3.42, "asymmetry": 0.65}, "Se3": {"Vzz_1e21_V_per_m2": -3.93, "asymmetry": 0.74}}}, "structure": {"cell": {"a": 17.779, "b": 5.902, "c": 9.199, "beta": 116.74}, "sites": [["Cs", "2a", 0, 0, 0], ["Cs", "4i", 0.2913, 0, 0.2428], ["Cs", "4i", 0.3433, 0, 0.7364], ["U", "2c", 0, 0, 0.5], ["Se", "2d", 0, 0.5, 0.5], ["Se", "4i", 0.1332, 0, 0.4217], ["Se", "4i", 0.1239, 0, 0.8172]], "relaxed_in": "r²SCAN+rVV10", "starting_structure": "a calculated one from the Alexandria database"}, "ground_state": {"method": "r²SCAN+rVV10", "program": "dft", "energy_above_hull_meV_per_atom": 65, "magnetic_order": "antiferromagnetic"}, "notes_on_the_results": {"notes": ["In 10²¹ V/m², Vzz comes out as +27.5 (asymmetry 0.67) at U. That isn't given as a value, since the f shell may be partly filled, and this calculation can't be relied on for which of its orbitals are filled.", "Where the asymmetry is near 1, Vzz's sign and axis say little.", "The remaining notes are on the crystal's structure and ground state.", "The crystal's relaxation moved far from the starting structure.", "The ground state's band edges weren't searched for again with spin–orbit coupling, so its gap with that may be too wide."]}, "run_times": {"this_property": ["r²SCAN+rVV10 single point with electric field gradients (22 atoms, 60 k-points, spin-polarised): 2.6 min on 16 vCPUs (Intel Xeon)."]}}